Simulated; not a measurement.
{"formula": "Ba6MgAl", "space_group": "I4/mmm", "property": "a calculation that gave no result", "of": {"calculation": "a calculation of field gradients", "settings": {"element": "Al", "spin_orbit": false}}, "method": {"name": "a calculation of field gradients, for the crystal as relaxed in r²SCAN", "program": "dft"}, "caution": "The crystal's structure or ground state is in some doubt; see the notes after the results.", "structure": {"cell": {"a": 6.01, "c": 23.424}, "sites": [["Ba", "4e", 0, 0, 0.2497], ["Ba", "8g", 0, 0.5, 0.0896], ["Mg", "2a", 0, 0, 0], ["Al", "2b", 0, 0, 0.5]], "relaxed_in": "r²SCAN", "starting_structure": "a calculated one from the Alexandria database"}, "ground_state": {"method": "r²SCAN", "program": "dft", "energy_above_hull_meV_per_atom": 24, "magnetic_order": "antiferromagnetic"}, "notes_on_the_results": {"notes": ["The electrons settled in another state when they were calculated again.", "The remaining notes are on the crystal's structure and ground state.", "DFT often gives a metal weak moments that the real one lacks, so this one's may not be real."]}, "run_times": {"this_calculation": ["r²SCAN single point with electric field gradients, 2 runs (16 atoms, 256 k-points, spin-polarised): 5.0 to 5.3 min each on 16 vCPUs (AMD EPYC)."]}}